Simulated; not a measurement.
{"material": "P6₃/mmc Lu(0001) on P6₃/mmc Ti₃Al(10-10)", "family": "joints between two conductors", "design": {"substrate": "Ti3Al", "film": "Lu", "fit": 1}, "method": "One abrupt interface between two stoichiometric slabs in vacuum, at 0 K, with the film strained to the substrate. Indices are on the axes of each space group's standard setting. Each crystal was relaxed beforehand in r²SCAN+rVV10 in VASP. The learned potential PET-MAD ranked its faces and endings, and with D3 chose the arrangement, and but for magnetic metals and some other magnets set the film's thinning and inner displacements and each slab's far face, which DFT holds as they are. r²SCAN+rVV10 in our DFT code (PAW, 480 eV, dipole correction) relaxed up to 6 Å on each side of the interface, and the same atoms of each slab alone, for up to three pairs of endings. The values are those of the pair with the highest work of separation less the cost of its two cuts, which is the potential's less what the bare slabs gain in DFT.", "check_against_measurements": {"summary": "The works were compared with published values for 30 pairs. The 6 pairs of solid elements, whose values rest on estimated surface energies, were 0.27 J/m² off (root mean square), but the 24 of a metal on a carbide, nitride or boride, mostly measured as liquid drops and then raised by 28% (the median by which the solid metals' calculated surface energies exceed their liquids' measured surface tensions), were 1.3 J/m² too high on average, and their differences hardly beat predicting none (1.15 against 1.26 J/m²). The work functions of 41 faces, nearly all of elements, were 0.31 eV off, and 0.11 eV too low on average. Works between other compounds, and the distance, are unchecked. About a fifth of the library was added after this comparison: most of its magnets, ordered alloys and semimetals, every crystal of over 24 atoms, and those with Pr, Nd or a noble gas.", "properties": {"work of separation": {"bar": "missed, with an error in a change of 1.18 J/m², against a bar of 0.45 and 1.44 for predicting no change", "least_change_taken_as_resolved": "1.45 J/m²"}, "contact potential": {"bar": "missed, with an error in a change of 0.41 eV, against a bar of 0.30 and 0.82 for predicting no change", "least_change_taken_as_resolved": "0.45 eV"}}}, "known_limit": "Where our DFT code holds a lanthanide's 4f shell in the core, it uses pslibrary's PAW files with an added f projector. That projector was set by agreement with VASP, so a repeat in VASP isn't wholly independent.", "warnings": ["The 4f electrons of Lu are held in the core, as for a trivalent atom, by pslibrary's PAW files with an added f projector that was set by agreement with VASP.", "Nothing tests how far the two crystals would react in time, or whether this interface could be grown. Other faces, endings or oxygen contents can give very different values."], "substrate": {"formula": "Ti3Al", "space_group": "P6_3/mmc", "lattice_lengths_A": [5.74, 5.74, 4.624], "face": "(10-10)", "cells_in_the_ending": 1, "outer_planes_before_relaxing": "TiAl, Ti₂ at 0.8 Å, Ti₂ at 2.5 Å", "on_the_relaxed_bare_face": "each element's outermost atom lies at a depth of 0.0 Å for Ti and 0.1 Å for Al", "bare_work_function_eV": 4.2}, "film": {"formula": "Lu", "space_group": "P6_3/mmc", "lattice_lengths_A": [3.5, 3.5, 5.46], "face": "(0001)", "cells_in_the_ending": 1, "outer_planes_before_relaxing": "Lu, Lu at 2.7 Å", "note": "The lattice lengths are the unstrained crystal's, and the bare levels the strained film's.", "bare_work_function_eV": 3.59}, "fit": "10 cells of Lu(0001) on 4 of Ti₃Al(10-10), with [5-4-10] along [0001], in 106.2 Å² and 146 atoms; the film is strained by +3.0% and −2.8% in the plane and −0.1% along its normal", "values": {"work_of_separation_J_per_m2": 3.03, "shortest_distance_across_A": 2.76, "contact_potential_eV": -0.62}, "standard_errors": {"work_of_separation_J_per_m2": 0.04, "contact_potential_eV": 0.33, "shortest_distance_across_A": 0.03}, "definitions": {"work_of_separation_J_per_m2": "The energy to part the interface into two relaxed slabs, with the film still strained.", "shortest_distance_across_A": "The shortest distance between an atom of the substrate and one of the film.", "contact_potential_eV": "The film's work function less the substrate's, on the bare faces that join.", "standard_errors": "Rough allowances for tied endings, a field in a slab, charge in r²SCAN's bands or a semimetal's gap on the k-mesh. They aren't statistical, and leave out the method's own error."}, "search": ["the learned potential PET-MAD, with D3's dispersion, relaxed 32 placings of 2 pairs of endings, and has a work of separation of 3.22 J/m² for this one", "Ti₃Al ends, before relaxing and in one cell of its face, in TiAl, Ti₂ at 0.8 Å, Ti₂ at 2.5 Å", "Lu ends, before relaxing and in one cell of its face, in Lu, Lu at 2.7 Å"], "other_endings": ["in the same DFT with Ti₃Al ending in Ti₂, TiAl at 0.8 Å, TiAl at 2.5 Å, which ranks 0.01 J/m² behind: contact potential +0.05 eV and work of separation 3.11 J/m², with a bare work function of 3.54 eV for Ti₃Al and Lu–Ti nearest across (its joined cell's furthest atom, of Lu, moved 0.33 Å)", "another pair of endings ties with the first, in this ranking or in the potential's alone, so its values could have come first"], "bonding": "shortest distance across 2.76 Å (Lu–Ti, the film's atom first); contacts within 1.17 times their covalent radii and 0.7 Å of both atoms' shortest: Lu–Ti 20.7 per nm² at 2.76–3.64 Å, Lu–Al 8.5 per nm² at 2.82–3.52 Å", "structure": {"cell_A": [[-9.248, 0.0, 0.0], [-4.624, -11.481, 0.0], [0.0, 0.0, 40.32]], "symbols": "Ti Al Ti Ti Ti Ti Al Ti Ti Al Ti Ti Ti Ti Al Ti Ti Al Ti Ti Ti Ti Al Ti Ti Al Ti Ti Ti Ti Al Ti Ti Al Ti Ti Ti Ti Al Ti Ti Al Ti Ti Ti Ti Al Ti Ti Al Ti Ti Ti Ti Al Ti Ti Al Ti Ti Ti Ti Al Ti Ti Al Ti Ti Ti Ti Al Ti Ti Al Ti Ti Ti Ti Al Ti Ti Al Ti Ti Ti Ti Al Ti Ti Al Ti Ti Ti Ti Al Ti Lu Lu Lu Lu Lu Lu Lu Lu Lu Lu Lu Lu Lu Lu Lu Lu Lu Lu Lu Lu Lu Lu Lu Lu Lu Lu Lu Lu Lu Lu Lu Lu Lu Lu Lu Lu Lu Lu Lu Lu Lu Lu Lu Lu Lu Lu Lu Lu Lu Lu", "substrate_atoms": 96, "positions_from_the_learned_potential_A": [[-10.4, -11.48, 7.04], [-5.78, -2.87, 7.07], [-8.09, -1.46, 7.89], [-8.09, -4.28, 7.89], [-5.78, -4.3, 9.52], [-5.78, -1.44, 9.53], [-8.1, -2.87, 10.36], [-8.09, -5.74, 10.38], [-5.78, -2.87, 11.97], [-5.78, -0.0, 12.0], [-8.09, -4.34, 12.81], [-8.09, -1.41, 12.81], [-5.78, -1.41, 14.51], [-5.78, -4.34, 14.51], [-8.09, -5.74, 15.32], [-8.09, -2.87, 15.35], [-10.39, -11.45, 16.93], [-5.78, -2.87, 16.88], [-8.08, -1.46, 17.74], [-8.11, -4.26, 17.77], [-5.82, -4.31, 19.25], [-5.72, -1.48, 19.26], [-7.93, -2.77, 20.17], [-7.97, -5.64, 20.25], [-5.78, -11.48, 7.04], [-1.16, -2.87, 7.07], [-3.46, -1.46, 7.89], [-3.47, -4.28, 7.89], [-10.41, -4.3, 9.52], [-1.16, -1.44, 9.53], [-3.47, -2.87, 10.36], [-3.47, -5.74, 10.38], [-10.4, -2.87, 11.97], [-1.16, -0.0, 12.0], [-3.47, -4.34, 12.81], [-3.47, -1.41, 12.81], [-1.16, -1.41, 14.51], [-10.4, -4.34, 14.51], [-3.47, -5.74, 15.32], [-3.47, -2.87, 15.35], [-1.16, -0.02, 16.99], [-10.4, -2.87, 17.03], [-3.44, -1.48, 17.78], [-3.47, -4.28, 17.74], [-10.4, -4.26, 19.65], [-1.14, -1.47, 19.67], [-3.61, -2.99, 20.19], [-3.67, -5.81, 20.12], [-5.78, -5.74, 7.04], [-5.78, -8.61, 7.07], [-8.09, -7.2, 7.89], [-8.09, -10.02, 7.89], [-5.78, -10.04, 9.52], [-5.78, -7.18, 9.53], [-8.1, -8.61, 10.36], [-8.09, -11.48, 10.38], [-5.78, -8.61, 11.97], [-5.78, -5.74, 12.0], [-8.09, -10.08, 12.81], [-8.09, -7.15, 12.81], [-5.78, -7.15, 14.51], [-5.78, -10.08, 14.51], [-8.09, -11.48, 15.32], [-8.09, -8.61, 15.35], [-5.79, -5.78, 16.94], [-5.79, -8.64, 16.97], [-8.12, -7.2, 17.83], [-8.06, -10.02, 17.83], [-5.78, -10.16, 19.69], [-5.83, -7.32, 19.4], [-8.12, -8.6, 20.3], [-3.61, -0.12, 20.28], [-10.4, -5.74, 7.04], [-10.41, -8.61, 7.07], [-3.46, -7.2, 7.89], [-12.72, -10.02, 7.89], [-10.41, -10.04, 9.52], [-10.4, -7.18, 9.53], [-3.47, -8.61, 10.36], [-12.72, -11.48, 10.38], [-10.4, -8.61, 11.97], [-10.4, -5.74, 12.0], [-12.72, -10.08, 12.81], [-3.47, -7.15, 12.81], [-10.4, -7.15, 14.51], [-10.4, -10.08, 14.51], [-12.72, -11.48, 15.32], [-3.47, -8.61, 15.35], [-10.4, -5.72, 16.98], [-10.39, -8.58, 16.97], [-3.46, -7.21, 17.75], [-12.73, -10.02, 17.75], [-10.35, -9.94, 19.37], [-10.42, -7.09, 19.64], [-12.71, -8.63, 20.13], [-12.48, -11.43, 20.14], [-5.97, -1.1, 33.28], [-11.87, -10.97, 30.65], [-5.97, -1.09, 27.94], [-11.85, -10.97, 25.17], [-5.9, -1.2, 22.29], [-8.74, -3.39, 33.28], [-0.77, -1.78, 30.65], [-8.74, -3.39, 27.94], [-0.77, -1.74, 25.31], [-8.83, -3.52, 22.73], [-2.73, -2.24, 33.28], [-4.01, -0.63, 30.65], [-2.73, -2.24, 27.94], [-4.05, -0.62, 25.25], [-2.61, -2.12, 22.67], [-8.28, -6.84, 33.28], [-9.55, -5.22, 30.65], [-8.28, -6.83, 27.94], [-9.64, -5.21, 25.36], [-8.41, -6.88, 22.81], [-11.52, -5.69, 33.28], [-3.54, -4.08, 30.65], [-11.51, -5.69, 27.94], [-3.58, -4.08, 25.2], [-11.41, -5.67, 22.47], [-5.51, -4.54, 33.28], [-6.78, -2.93, 30.65], [-5.5, -4.54, 27.94], [-6.76, -2.91, 25.24], [-5.59, -4.55, 22.28], [-11.06, -9.13, 33.28], [-3.08, -7.52, 30.65], [-11.05, -9.13, 27.94], [-3.08, -7.54, 25.17], [-10.85, -9.26, 22.34], [-5.05, -7.98, 33.28], [-6.32, -6.37, 30.65], [-5.04, -7.98, 27.94], [-6.32, -6.32, 25.24], [-5.19, -7.92, 22.39], [-13.83, -11.43, 33.28], [-5.86, -9.82, 30.65], [-13.83, -11.43, 27.94], [-5.81, -9.77, 25.28], [-4.65, -11.48, 22.52], [-7.82, -10.28, 33.28], [-9.09, -8.67, 30.65], [-7.82, -10.28, 27.94], [-9.12, -8.69, 25.32], [-7.67, -10.23, 22.75]], "relaxed_positions_A": [[-10.4, -11.48, 7.04], [-5.78, -2.87, 7.07], [-8.09, -1.46, 7.89], [-8.09, -4.28, 7.89], [-5.78, -4.3, 9.52], [-5.78, -1.44, 9.53], [-8.1, -2.87, 10.36], [-8.09, -5.74, 10.38], [-5.78, -2.87, 11.97], [-5.78, 0.0, 12.0], [-8.09, -4.34, 12.81], [-8.09, -1.41, 12.81], [-5.78, -1.41, 14.51], [-5.78, -4.34, 14.51], [-8.09, -5.74, 15.32], [-8.09, -2.87, 15.35], [-10.4, -11.47, 16.93], [-5.78, -2.87, 16.92], [-8.09, -1.47, 17.75], [-8.1, -4.27, 17.76], [-5.83, -4.32, 19.3], [-5.7, -1.49, 19.33], [-7.95, -2.77, 20.18], [-7.96, -5.63, 20.3], [-5.78, -11.48, 7.04], [-1.16, -2.87, 7.07], [-3.46, -1.46, 7.89], [-3.47, -4.28, 7.89], [-10.41, -4.3, 9.52], [-1.16, -1.44, 9.53], [-3.47, -2.87, 10.36], [-3.47, -5.74, 10.38], [-10.4, -2.87, 11.97], [-1.16, 0.0, 12.0], [-3.47, -4.34, 12.81], [-3.47, -1.41, 12.81], [-1.16, -1.41, 14.51], [-10.4, -4.34, 14.51], [-3.47, -5.74, 15.32], [-3.47, -2.87, 15.35], [-1.16, -0.02, 16.96], [-10.4, -2.87, 17.03], [-3.45, -1.47, 17.78], [-3.46, -4.27, 17.74], [-10.4, -4.3, 19.58], [-1.13, -1.48, 19.65], [-3.57, -3.03, 20.22], [-3.68, -5.85, 20.11], [-5.78, -5.74, 7.04], [-5.78, -8.61, 7.07], [-8.09, -7.2, 7.89], [-8.09, -10.02, 7.89], [-5.78, -10.04, 9.52], [-5.78, -7.18, 9.53], [-8.1, -8.61, 10.36], [-8.09, -11.48, 10.38], [-5.78, -8.61, 11.97], [-5.78, -5.74, 12.0], [-8.09, -10.08, 12.81], [-8.09, -7.15, 12.81], [-5.78, -7.15, 14.51], [-5.78, -10.08, 14.51], [-8.09, -11.48, 15.32], [-8.09, -8.61, 15.35], [-5.78, -5.76, 16.93], [-5.8, -8.63, 16.99], [-8.12, -7.2, 17.82], [-8.07, -10.02, 17.83], [-5.77, -10.16, 19.64], [-5.83, -7.3, 19.44], [-8.12, -8.59, 20.32], [-3.61, -0.12, 20.34], [-10.4, -5.74, 7.04], [-10.41, -8.61, 7.07], [-3.46, -7.2, 7.89], [-12.72, -10.02, 7.89], [-10.41, -10.04, 9.52], [-10.4, -7.18, 9.53], [-3.47, -8.61, 10.36], [-12.72, -11.48, 10.38], [-10.4, -8.61, 11.97], [-10.4, -5.74, 12.0], [-12.72, -10.08, 12.81], [-3.47, -7.15, 12.81], [-10.4, -7.15, 14.51], [-10.4, -10.08, 14.51], [-12.72, -11.48, 15.32], [-3.47, -8.61, 15.35], [-10.4, -5.72, 16.96], [-10.39, -8.6, 16.99], [-3.46, -7.22, 17.73], [-12.73, -10.02, 17.73], [-10.36, -9.95, 19.42], [-10.43, -7.09, 19.63], [-12.72, -8.64, 20.12], [-12.47, -11.42, 20.14], [-6.0, -1.07, 33.39], [-11.9, -10.94, 30.76], [-6.0, -1.07, 28.04], [-11.88, -10.96, 25.23], [-5.94, -1.14, 22.39], [-8.78, -3.37, 33.39], [-0.8, -1.76, 30.76], [-8.77, -3.37, 28.04], [-0.77, -1.72, 25.39], [-8.78, -3.46, 22.79], [-2.77, -2.22, 33.39], [-4.04, -0.61, 30.76], [-2.76, -2.22, 28.04], [-4.06, -0.6, 25.35], [-2.65, -2.04, 22.72], [-8.32, -6.81, 33.39], [-9.59, -5.2, 30.76], [-8.31, -6.81, 28.04], [-9.65, -5.21, 25.42], [-8.4, -6.82, 22.83], [-11.55, -5.66, 33.39], [-3.58, -4.05, 30.76], [-11.55, -5.66, 28.04], [-3.58, -4.07, 25.28], [-11.45, -5.53, 22.43], [-5.54, -4.52, 33.39], [-6.81, -2.9, 30.76], [-5.54, -4.51, 28.04], [-6.75, -2.91, 25.32], [-5.59, -4.54, 22.36], [-11.09, -9.11, 33.39], [-3.11, -7.5, 30.76], [-11.09, -9.11, 28.04], [-3.09, -7.5, 25.24], [-10.91, -9.2, 22.38], [-5.08, -7.96, 33.39], [-6.35, -6.35, 30.76], [-5.07, -7.96, 28.04], [-6.34, -6.34, 25.34], [-5.17, -7.9, 22.43], [-13.86, -11.41, 33.39], [-5.89, -9.79, 30.76], [-13.86, -11.4, 28.04], [-5.82, -9.77, 25.34], [-4.7, -11.42, 22.47], [-7.85, -10.26, 33.39], [-9.13, -8.65, 30.76], [-7.85, -10.26, 28.04], [-9.14, -8.66, 25.4], [-7.75, -10.18, 22.82]], "largest_force_eV_per_A": 0.027}, "run_times": ["structure search with the learned potential PET-MAD and D3 (146 atoms): 155 s on 16 vCPUs (AMD EPYC).", "r²SCAN+rVV10 relaxation of a slab in our DFT code, 3 runs (50 to 146 atoms): 205 to 5,918 s each on 16 vCPUs (Intel Xeon).", "r²SCAN+rVV10 single point of a slab in our DFT code, 2 runs (146 atoms): 632 to 1,427 s each on 60 vCPUs (AMD EPYC, Intel Xeon).", "r²SCAN+rVV10 relaxation of a slab in our DFT code, 2 runs (96 atoms): 124 to 233 s each on 16 vCPUs (Intel Xeon).", "r²SCAN+rVV10 single point of a slab in our DFT code, 2 runs (96 atoms): 242 to 285 s each on 16 vCPUs (Intel Xeon).", "r²SCAN+rVV10 single point of a slab in our DFT code (50 atoms): 301 s on 16 vCPUs (Intel Xeon)."]}